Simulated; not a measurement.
{"material": "amorphous Si₆₂B₂₆Li₁₂ oxide", "nominal_atomic_percent": {"B": 9.67, "Li": 4.46, "O": 62.83, "Si": 23.05}, "how_its_cells_were_made": "The learned potential PET-MAD-S 1.6 cooled 6 melts of about 100 atoms (starting temperature 4300 to 4500 K) at 120 K/ps, with its pressure corrected to DFT's, to 45% of their starting temperature, and then to 300 K in a few ps. VASP, in r²SCAN+rVV10 without spin, then relaxed each glass's atoms and volume at 0 K. Springs kept the hot anions from pairing. So fast a quench leaves more disorder than a real glass has, and the composition may really crystallise or unmix.", "cell": "Number 1 of 6. One cell's values scatter about the glass's.", "atoms_in_the_cell": {"B": 10, "Li": 4, "O": 63, "Si": 23}, "structure": {"method": "A learned potential's quench, last relaxed in r²SCAN+rVV10 by our DFT code.", "cubic_cell_side_angstrom": 10.883, "positions_angstrom": {"B": [[9.24, 4.14, 1.26], [3.94, 6.36, 10.33], [2.17, 9.81, 2.23], [4.38, 8.17, 8.68], [7.88, 7.09, 7.16], [5.41, 1.24, 10.77], [2.85, 9.94, 8.33], [10.0, 0.27, 10.48], [5.9, 7.58, 5.58], [5.18, 3.39, 9.19]], "Li": [[4.8, 10.06, 6.65], [7.71, 4.47, 3.1], [3.31, 1.25, 8.83], [0.28, 1.08, 3.12]], "O": [[3.4, 10.77, 7.49], [2.65, 6.64, 4.62], [0.12, 10.46, 0.22], [9.36, 1.2, 0.35], [9.97, 10.26, 3.19], [0.31, 0.87, 7.23], [8.33, 3.22, 1.66], [5.32, 8.76, 5.09], [8.86, 4.33, 8.63], [7.09, 7.69, 6.21], [4.52, 7.07, 2.81], [5.22, 10.56, 3.15], [0.01, 9.17, 7.55], [8.85, 7.19, 0.35], [2.72, 0.12, 2.63], [0.47, 5.14, 4.72], [6.59, 5.52, 2.3], [6.84, 0.24, 8.1], [10.87, 3.31, 6.39], [8.89, 10.53, 6.66], [3.11, 8.55, 8.43], [9.23, 7.21, 7.04], [0.93, 6.89, 6.64], [2.61, 6.14, 10.13], [2.32, 9.34, 0.95], [5.41, 8.98, 8.21], [7.93, 2.02, 6.35], [4.31, 2.99, 5.95], [7.53, 9.45, 3.75], [4.15, 4.61, 3.87], [7.9, 0.88, 2.51], [8.31, 9.54, 1.24], [1.4, 9.14, 3.13], [0.15, 2.92, 8.95], [4.28, 4.03, 8.35], [4.69, 7.08, 9.42], [0.22, 5.6, 9.27], [6.99, 4.36, 6.79], [5.36, 10.76, 10.19], [10.54, 8.51, 5.07], [4.57, 5.86, 0.53], [4.26, 2.05, 3.52], [0.49, 6.38, 0.87], [0.84, 8.14, 9.96], [4.54, 1.25, 1.04], [8.87, 4.06, 4.89], [9.38, 5.23, 2.08], [6.39, 0.1, 5.56], [6.76, 1.63, 0.18], [6.29, 7.83, 0.96], [4.82, 2.2, 9.74], [9.66, 0.05, 9.18], [10.84, 2.66, 3.75], [2.06, 10.44, 9.38], [6.44, 3.29, 4.46], [7.46, 9.05, 9.79], [9.95, 4.0, 0.12], [6.39, 4.04, 9.36], [2.29, 2.51, 7.57], [7.32, 6.41, 8.22], [2.53, 4.88, 6.53], [5.23, 6.43, 5.34], [10.03, 7.69, 2.69]], "Si": [[7.68, 8.34, 0.35], [1.35, 9.55, 10.54], [7.53, 0.5, 6.67], [10.52, 3.73, 4.84], [4.22, 0.8, 2.51], [7.36, 4.79, 8.3], [10.75, 8.85, 3.53], [4.14, 6.22, 4.11], [4.8, 3.25, 4.42], [3.36, 3.64, 7.08], [10.24, 4.24, 9.44], [8.42, 10.25, 2.66], [10.59, 7.92, 6.57], [8.02, 1.72, 1.11], [7.58, 3.42, 5.63], [1.07, 6.56, 10.25], [6.3, 10.0, 9.15], [10.17, 10.6, 7.68], [1.63, 5.86, 5.61], [5.58, 6.5, 1.65], [9.91, 6.65, 1.48], [6.11, 9.95, 4.32], [0.67, 2.41, 7.5]]}}, "density": {"method": "The volume that VASP's r²SCAN+rVV10 gave after the learned potential's quench.", "known_error": "It was 4% from the measured density (root mean square) in 45 oxide glasses and dense films.", "g_per_cm3": 2.31}, "thermal_conductivity": {"method": "Calculated by the harmonic theory of Allen and Feldman, in r²SCAN+rVV10 without spin, by our plane-wave PAW DFT code. That relaxed the cell's atoms again at its volume, to 0.003 eV/Å, and found its force constants by perturbation theory, at 500 eV and Γ. They were interpolated to 4×4×4 wavevectors, with the long-ranged forces of the Born charges. A mode's diffusivity sums its couplings to the others by the heat flux, and we gave that sum's delta function a Gaussian's standard deviation of 1.6 meV, which is four spacings of the lower half of the modes. The modes have Bose–Einstein statistics, and the structure is frozen at every temperature. Anharmonicity, the long free paths of sound waves, any electrons' heat and a film's interfaces are left out.", "known_error": "It usually reads low, and it failed its check on films. For about 55 bulk oxide glasses at room temperature, it gave a median 0.8 of the measured value, and 0.65 to 1.1 for eight in ten. About a quarter of those were measured as diffusivities, which we multiplied by our own heat capacities. For 19 oxide and nitride films the median was 0.8 too, but that range was 0.5 to 1.6, and it predicted the changes between one laboratory's films no better than assuming none. In–Zn and In–Ga–Zn oxides read 0.45 to 0.75, and no oxide of Hf or Zr could be checked. Other temperatures are nearly unchecked, and the cold values can be much lower still, as Si₃N₄'s was at 100 K.", "at_300_k_w_per_m_k": 0.913, "along_x_y_and_z_at_300_k_w_per_m_k": [1.07, 0.89, 0.783], "by_temperature_w_per_m_k": {"100 K": 0.446, "150 K": 0.624, "200 K": 0.75, "250 K": 0.842, "300 K": 0.913, "400 K": 1.01, "500 K": 1.08, "600 K": 1.12}}, "dielectric_response": {"method": "Perturbation theory in r²SCAN+rVV10 by our DFT code, on a shifted 2×2×2 mesh, with the ions' part from the harmonic modes at Γ. One soft mode can dominate that part in a cell.", "known_error": "These weren't themselves checked against measurements. In 356 oxide cells both constants were a median 2% above those of a method in VASP, whose static constant erred by about 25% against measured oxides. That one was 1.6 to 1.8 times too high for five of nine films with much La or Zr, and only 0.4 to 0.6 of the four highest measured constants, those of Nb₂O₅, SrTa₂O₆, LaLuO₃ and a bismuth borate.", "electronic_dielectric_constant": 2.28, "static_dielectric_constant": 4.68, "mean_born_charges_e": {"B": 2.29, "Li": 1.06, "O": -1.62, "Si": 3.27}}, "run_times": ["r²SCAN+rVV10 relaxation, perturbation theory with a field and Allen–Feldman sums in our DFT code (100 atoms): 395 s on 16 vCPUs (AMD EPYC)."]}